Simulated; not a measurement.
{"formula": "TlNpO4", "space_group": "C2/c", "property": "magnetic ground state among collinear orders", "method": {"name": "r²SCAN", "program": "dft", "known_error": "On compounds of Ce, Yb and the actinides in our tests, it told rightly whether a magnet has a net moment or is an antiferromagnet in 29 of 41, and gave moments to 30 of 43 that have no magnetic order."}, "notes": ["The values leave out spin–orbit coupling.", "Where empty 5f levels set the gap, that in r²SCAN can be far narrower than a hybrid functional's, and we haven't tested it against measurement.", "With spin–orbit coupling a gap in r²SCAN is usually too narrow, so it needn't be nearer the real one than the gap without."], "values": {"magnetic_order": "none", "kind_of_order_is_decided_in_this_method": true, "net_moment_μB_per_formula_unit": 0.0}, "structure": {"cell": {"a": 13.002, "b": 5.433, "c": 6.027, "beta": 106.32}, "sites": [["Tl", "4e", 0, 0.2175, 0.25], ["Np", "4c", 0.25, 0.25, 0], ["O", "8f", 0.115, 0.3839, 0.9314], ["O", "8f", 0.2013, -0.0152, 0.1647]], "relaxed_in": "r²SCAN", "starting_structure": "a calculated one from the Alexandria database"}, "ground_state": {"method": "r²SCAN", "program": "dft", "energy_above_hull_meV_per_atom": 40}, "notes_on_the_results": {"notes": ["No moments survive from a start with parallel spins."]}}